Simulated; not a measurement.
{"formula": "Ca2Zn12Al5", "space_group": "R-3m", "property": "relaxed structure and formation energy", "method": {"name": "r²SCAN", "program": "dft", "known_error": "On alloys and other crystals with few anions or none in our tests, it missed measured formation enthalpies by 0.05 eV per atom and volumes by 1.5% on average. Its competing phases and elements may have used any of our builds. Put on one zero, their energies agreed within 0.13 meV per atom in nine of ten, but about one magnetic run in fifty ended in another state."}, "notes": ["A learned potential took the relaxation's first steps, and DFT finished it. No distortion of lower symmetry was looked for, except any that an order of spins or orbitals brings, so the crystal may be unstable against one.", "The hull is built from a list of measured and predicted phases of these elements, in the same method. Most of those were relaxed by a learned potential and then loosely by DFT, which in a few left the potential's cell as it was.", "The states at the Fermi level are averaged over about 0.1 eV.", "A label such as Zn1 counts that element's sites, in the structure's order.", "The formation energy is relative to fcc Ca, hcp Zn and fcc Al.", "Our list of phases has no other structure of this formula, so none was compared."], "values": {"formation_energy_eV_per_atom": -0.185, "energy_above_hull_meV_per_atom": 32, "cohesive_energy_eV_per_atom": 2.28, "band_gap_eV": 0.0, "states_at_fermi_level_per_eV_per_atom": 0.23, "unenhanced_sommerfeld_coefficient_mJ_per_K2_per_mol_of_atoms": 0.55, "density_g_per_cm3": 5.34, "volume_Å3_per_atom": 16.38, "magnetic_order": "none", "dimensions_of_bonding": 3, "is_polar": false, "nearest_neighbours_Å": {"Zn–Zn": 2.57, "Zn–Al": 2.59, "Al–Al": 2.61, "Ca–Al": 3.14}, "neighbours": {"Ca": "4 Al (1 at 3.14 and 3 at 3.44 Å) and 15 Zn at 3.18 to 3.44 Å", "Zn1": "4 Al (2 at 2.59 and 2 at 3.00 Å), 6 Zn (2 at 2.71, 2 at 2.73 and 2 at 2.74 Å) and 2 Ca at 3.18 Å", "Zn2": "6 Zn (2 at 2.57, 2 at 2.73 and 2 at 2.74 Å), 3 Al (2 at 2.65 and 1 at 2.87 Å) and 3 Ca (1 at 3.23, 1 at 3.39 and 1 at 3.44 Å) [distorted icosahedron]", "Al1": "4 Al (1 at 2.61 and 3 at 2.76 Å), 9 Zn (3 at 2.87 and 6 at 3.00 Å) and 1 Ca at 3.14 Å", "Al2": "8 Zn (4 at 2.59 and 4 at 2.65 Å), 2 Al at 2.76 Å and 2 Ca at 3.44 Å [icosahedron]"}, "lowest_mixture_of_other_formulas": [{"formula": "Ca4Zn51", "space_group": "R-3", "share_of_atoms": 0.539, "formation_energy_eV_per_atom": -0.196, "structure_is_from": "the Materials Project"}, {"formula": "CaZn2Al2", "space_group": "I4/mmm", "share_of_atoms": 0.331, "formation_energy_eV_per_atom": -0.338, "structure_is_from": "the Materials Project"}, {"formula": "Al", "share_of_atoms": 0.131}], "energy_above_that_mixture_meV_per_atom": 32}, "structure": {"cell": {"a": 9.04, "c": 13.188}, "sites": [["Ca", "6c", 0, 0, 0.3369], ["Zn", "18f", 0.2993, 0, 0], ["Zn", "18h", 0.1628, 0.8372, 0.4878], ["Al", "6c", 0, 0, 0.0989], ["Al", "9d", 0.5, 0, 0.5]], "relaxed_in": "r²SCAN", "before_relaxation": {"source": "a calculated one from the Alexandria database", "space_group": "R-3m", "cell": {"a": 9.184, "c": 13.283}, "sites": [["Ca", "6c", 0, 0, 0.3363], ["Zn", "18f", 0.303, 0, 0], ["Zn", "18h", 0.1623, 0.8377, 0.4867], ["Al", "6c", 0, 0, 0.0987], ["Al", "9d", 0.5, 0, 0.5]]}}, "notes_on_the_results": {"notes": ["The relaxed crystal is itself among the listed phases, one from Alexandria.", "No lower state came from starting with parallel spins."]}, "run_times": {"relaxation_and_ground_state": ["The learned potential PET-MAD, first guess at the structure, which DFT may not use (19 atoms): 11 s on 4 vCPUs (Intel Xeon).", "r²SCAN single point, 5 runs (19 atoms): from 13 s (5×5×5 k-mesh, light settings) to 52 s (400 k-points) on 4 vCPUs (Intel Xeon), summing to 2.2 min.", "r²SCAN relaxation (19 atoms, 112 k-points, 6 steps): 29 s on 4 vCPUs (Intel Xeon 6975P-C).", "r²SCAN relaxation (19 atoms, 400 k-points, 4 steps): 14 s on 16 vCPUs (Intel Xeon).", "r²SCAN single point with band energies (19 atoms, 175 k-points, bands at 98 k-points): 16 s on 16 vCPUs (AMD EPYC).", "Together these used 20 vCPU-minutes."]}}